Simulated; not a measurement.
{"step": "CH2CHC* → CHCHC* + H*", "face": "Ru(10-15)", "about": "Part of a network of reactions for the thermal atomic layer deposition of Ru on itself. The slab was cut from the crystal at rev-vdW-DF2's lattice (a = 2.711, c = 4.276 Å), and is 7.2 Å thick, with its lowest 50% of atoms held. It has narrow (0001) terraces, between steps of both close-packed sorts. In rev-vdW-DF2's tests of this slab with Cl, CO and an adatom, a finer k-mesh than the energies' moved an energy of adsorption by up to 0.01 eV (0.6%), a wider cell (where the site was the same) by 0.01 eV (0.6%), and more held layers by 0.13 eV (7.0%), where the percentages are of those energies' mean size.", "method": "Plane-wave PAW DFT in our DFT code. rev-vdW-DF2 made the structures and vibrations, from starts that learned potentials proposed, and r²SCAN+rVV10, optB88-vdW and RPBE are single points on those structures. optB88-vdW is close kin to rev-vdW-DF2, so their agreement shows little, and RPBE has no dispersion, so it binds large fragments too weakly. A star marks what is adsorbed. Each fragment is alone in its cell on a clean face, where a film that grows is crowded and rough. Energies are electronic, with no zero-point energy unless they say so. The slab is Ru80, with its lowest 40 atoms held, in a cell of 1.35 nm² by 22.5 Å, with a dipole correction. Its k-mesh is 2×2 shifted for structures and 3×3 for energies, which are extrapolated from a Gaussian smearing of 0.2 eV. Each energy had a search for lower electronic states. rev-vdW-DF2's also tested for a magnet, and the other methods have spin only where it found one. Wavenumbers are with the slab held still, so by the reduced mass the stretch of a bond to one of its atoms is too low, by up to about half where that atom is much the lighter. Reactants and products are each at their lowest found, and apart, from runs that aren't among those timed here. Atoms count as bonded within 1.22 times the sum of their covalent radii plus 0.1 Å, and hollows of different stacking aren't told apart.", "search": "The learned potential PET-MAD began 18 scans and 40 guesses with the bonds half made, and refined the lowest, which it also tried at 24 other places. Another learned potential climbed from 32 copies of the lowest tops. DFT tried 2 of the lowest paths, and a lower one may exist. Moves between sites and conformers are taken to be faster than the step. One calculator jumped between all these structures, which is the likely cause of any warning on its trajectory's energy.", "known_errors": ["Against 15 barriers of small molecules on Ru, Rh, Ir and NiAl, derived from measurements (three are those of functionals that match molecular beams, one of them RPBE), the mean absolute error was 0.41 eV (46% of the mean size) in rev-vdW-DF2, 0.50 (55%) in r²SCAN+rVV10, 0.35 (39%) in optB88-vdW and 0.16 (18%) in RPBE. On average rev-vdW-DF2 put the 7 from the gas 0.56 eV (77%) too low, the 5 splittings on the surface 0.29 eV (31%) too low and the 3 recombinations 0.28 eV (22%) too high. In rev-vdW-DF2, 29 differences between them of over 0.2 eV (0.87 on average) were 58% off, and 86% had the right sign. So rev-vdW-DF2 missed our pass mark (0.2 eV and 25%, with differences under 50% off and 85% right in sign). RPBE met it. Trends between faces are barely tested. No measured case had a halogen, a precursor or a large ligand, or was on Mo or a silicide.", "A random 162 steps were searched again on PET-MAD alone, about three times as hard and from another seed. In rev-vdW-DF2 its top was over 0.1 eV lower (about 14% of a typical barrier) in 24, and that much higher in 11. Only 10 of the lower ones were converged saddles that lead to the products, and those were at most 0.5 eV lower.", "As a test of the program alone, VASP made r²SCAN+rVV10 single points on the same structures for 1099 steps of smaller fragments without spin. Its barriers differed from our DFT code's by a mean 0.004 eV (0.6% of their mean size), and by at most 0.03."], "outcome": "The top is a saddle that was converged on DFT's forces, with a negative curvature along its mode. DFT relaxations from its two sides gave the structures before and after it. Those could stop at 0.05 eV/Å, so either may be a shelf and no true minimum.", "top_above_the_reactants_eV": {"rev-vdW-DF2": 0.34, "r²SCAN+rVV10": 0.35, "optB88-vdW": 0.36, "RPBE": 0.35, "range": "0.02 eV, 6% of their mean size (0.02 eV without RPBE)"}, "reaction_energy_eV": {"rev-vdW-DF2": -0.27, "r²SCAN+rVV10": -0.3, "optB88-vdW": -0.28, "RPBE": -0.28, "range": "0.03 eV, 11% of their mean size (0.03 eV without RPBE)", "signs": "agree"}, "rates": {"about": "By transition-state theory, at kT/h over the highest in free energy of the top and the two sides, with no tunnelling, diffusion or count of equivalent paths. Where two fragments meet, a constant is per site, and is to be multiplied by both coverages. The adsorbate's atoms vibrate harmonically on a rigid slab, with imaginary modes and those under 50 cm⁻¹ raised to that, which understates the entropy of what is loosely bound.", "°C": [200, 300, 400], "forward": {"rev-vdW-DF2_zero_point_change_to_the_top_eV": -0.12, "rev-vdW-DF2_prefactor_over_the_top_at_300_°C_per_s": "8.4e+12", "log10_rate_constant_per_s": {"rev-vdW-DF2": [10.5, 11.0, 11.3], "r²SCAN+rVV10": [10.4, 10.9, 11.2], "optB88-vdW": [10.3, 10.8, 11.2], "RPBE": [10.3, 10.8, 11.2], "range": [0.2, 0.2, 0.1], "range_without_RPBE": [0.2, 0.2, 0.1]}}, "backward": {"rev-vdW-DF2_zero_point_change_to_the_top_eV": -0.01, "rev-vdW-DF2_prefactor_over_the_top_at_300_°C_per_s": "7.3e+12", "log10_rate_constant_per_s": {"rev-vdW-DF2": [6.4, 7.6, 8.4], "r²SCAN+rVV10": [5.9, 7.2, 8.0], "optB88-vdW": [6.2, 7.4, 8.2], "RPBE": [6.2, 7.4, 8.2], "range": [0.5, 0.4, 0.4], "range_without_RPBE": [0.5, 0.4, 0.4]}}}, "in_rev-vdW-DF2": {"apart": {"CH2CHC*": "C to 3 Ru; C to 1 Ru; C to 2 Ru; H to 1 Ru", "CHCHC*": "C to 3 Ru; C to 1 Ru; C to 2 Ru", "H*": "H to 2 Ru"}, "along_the_path": {"before": {"eV_against_the_top_on_the_structures_mesh": -0.34, "parting_C4–H5_Å": 1.15, "bonded": "C to 3 Ru; C to 1 Ru; C to 2 Ru; H to 1 Ru"}, "top": {"eV_against_the_top_on_the_structures_mesh": 0.0, "parting_C4–H5_Å": 1.62, "bonded": "C to 3 Ru; C to 1 Ru; C to 2 Ru; H to 1 Ru"}, "after": {"eV_against_the_top_on_the_structures_mesh": -0.58, "parting_C4–H5_Å": 2.67, "bonded": "C to 3 Ru; C to 1 Ru; C to 2 Ru; H to 2 Ru"}}, "at_the_top": {"bonds_to_the_slab_Å": {"C1–Ru(s)": [1.99, 2.04, 2.06], "C2–Ru(s)": [2.46], "C4–Ru(s)": [2.1, 2.17], "H5–Ru(s)": [1.68]}, "own_bonds_Å": {"C1–C2": 1.44, "C2–H3": 1.1, "C2–C4": 1.43, "C4–H6": 1.1}, "bader_charge_e": -0.8, "bader_charges_e": {"C1": -0.5, "C2": -0.07, "H3": 0.06, "C4": -0.29, "H5": -0.06, "H6": 0.06}, "work_function_eV": {"clean": 4.87, "with_it": 4.68}, "d_band_centre_of_the_bonded_atoms_when_clean_eV": -1.45, "largest_move_of_a_slab_atom_Å": 0.13, "wavenumbers_cm-1": "852i 224 268 294 367 461 503 530 674 764 877 1013 1145 1185 1318 1769 3010 3024", "structure_Å": "C1 0.00 0.00 -0.03; C2 0.81 -0.38 1.09; H3 0.42 -1.14 1.79; C4 2.01 0.33 1.40; H5 1.75 1.93 1.35; H6 2.43 0.24 2.41; Ru(s) 0.29 1.45 -1.44; Ru(s) 0.58 -1.33 -1.49; Ru(s) -1.88 -0.19 -0.64; Ru(s) 2.89 -0.99 -0.08; Ru(s) 2.62 1.70 -0.07"}}, "run_times": ["a search for a fragment's poses with the learned potential PET-MAD (86 atoms): 213 s on 16 vCPUs (AMD EPYC).", "a search for a step's saddles with the learned potential PET-MAD (86 atoms): 865 s on 16 vCPUs (AMD EPYC).", "rev-vdW-DF2 search for a saddle and its ends in our DFT code, with the learned potential PET-MAD choosing the steps (86 atoms): 677 s on 16 vCPUs (AMD EPYC).", "rev-vdW-DF2 relaxation of a slab in our DFT code (80 atoms): 45 s on 16 vCPUs (AMD EPYC).", "rev-vdW-DF2 single point on a slab in our DFT code, with a search for lower electronic states, 3 runs (80 to 86 atoms): 29 to 988 s each on 16 vCPUs (AMD EPYC).", "r²SCAN+rVV10 single point on a slab in our DFT code, with a search for lower electronic states, 2 runs (80 to 86 atoms): 156 to 427 s each on 16 vCPUs (AMD EPYC, Intel Xeon).", "optB88-vdW single point on a slab in our DFT code, with a search for lower electronic states, 2 runs (80 to 86 atoms): 54 to 154 s each on 16 vCPUs (AMD EPYC, Intel Xeon).", "RPBE single point on a slab in our DFT code, with a search for lower electronic states, 2 runs (80 to 86 atoms): 37 to 45 s each on 16 vCPUs (AMD EPYC).", "searches for saddles and their ends with a learned potential, and not DFT (86 atoms): 29 s on one shared H100.", "rev-vdW-DF2 force constants of an adsorbate by finite differences in our DFT code (86 atoms): 1,072 s on 16 vCPUs (AMD EPYC)."]}